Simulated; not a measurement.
{"formula": "V2Mn2Fe2GeSi", "space_group": "P-4m2", "property": "relaxed structure and formation energy", "method": {"name": "r²SCAN", "program": "dft", "known_error": "On alloys and other crystals with few anions or none in our tests, it missed measured formation enthalpies by 0.05 eV per atom and volumes by 1.5% on average. Its competing phases and elements may have used any of our builds. Put on one zero, their energies agreed within 0.13 meV per atom in nine of ten, but about one magnetic run in fifty ended in another state."}, "notes": ["A learned potential took the relaxation's first steps, and DFT finished it. No distortion of lower symmetry was looked for, except any that an order of spins or orbitals brings, so the crystal may be unstable against one.", "The hull is built from a list of measured and predicted phases of these elements, in the same method. Most of those were relaxed by a learned potential and then loosely by DFT, which in a few left the potential's cell as it was.", "In our tests the cohesive energies of 22 transition metals missed by 0.4 eV per atom on average, and a compound carries its elements' errors in proportion.", "A label such as V1 counts that element's sites, in the structure's order.", "Our list of phases has no other structure of this formula, so none was compared.", "r²SCAN puts the magnetic metals Cr, Fe and Co too low in energy beside many of their compounds, so one that has been made can seem unstable, most of all where that element is among its competing phases. In our tests, the formation energies of CoSb, Co₂P, Zr₂Co, HfCo₂, FeGe, FeSi and Cr₃Si lay about 0.1 to 0.2 eV per atom above measured ones, but those of Pt's alloys with Cr or Fe (CrPt₃, FePt, FePt₃ and Fe₃Pt) lay about as far below."], "caution": "Some of these results are doubtful; see the notes after them.", "structure": {"cell": {"a": 3.978, "c": 5.632}, "sites": [["V", "1a", 0, 0, 0], ["V", "1c", 0.5, 0.5, 0.5], ["Mn", "2g", 0, 0.5, 0.2538], ["Fe", "2g", 0, 0.5, 0.7457], ["Ge", "1b", 0.5, 0.5, 0], ["Si", "1d", 0, 0, 0.5]], "relaxed_in": "r²SCAN", "before_relaxation": {"source": "a calculated one from the Open Quantum Materials Database", "space_group": "P-4m2", "cell": {"a": 4.002, "c": 5.662}, "sites": [["V", "1a", 0, 0, 0], ["V", "1c", 0.5, 0.5, 0.5], ["Mn", "2g", 0, 0.5, 0.2544], ["Fe", "2g", 0, 0.5, 0.7458], ["Ge", "1b", 0.5, 0.5, 0], ["Si", "1d", 0, 0, 0.5]]}}, "values": {"formation_energy_eV_per_atom": -0.271, "energy_above_hull_meV_per_atom": 52, "cohesive_energy_eV_per_atom": 4.48, "band_gap_eV": 0.0, "states_at_fermi_level_per_eV_per_atom": 0.06, "unenhanced_sommerfeld_coefficient_mJ_per_K2_per_mol_of_atoms": 0.15, "density_g_per_cm3": 7.9, "volume_Å3_per_atom": 11.14, "magnetic_order": "none", "dimensions_of_bonding": 3, "is_polar": false, "nearest_neighbours_Å": {"Fe–Si": 2.42, "V–Fe": 2.42, "V–Mn": 2.42, "Mn–Ge": 2.45}, "neighbours": {"V1": "4 Mn at 2.45 Å, 4 Fe at 2.45 Å, 4 Ge at 2.81 Å and 2 Si at 2.82 Å", "V2": "4 Fe at 2.42 Å, 4 Mn at 2.42 Å, 4 Si at 2.81 Å and 2 Ge at 2.82 Å", "Mn": "4 V (2 at 2.42 and 2 at 2.45 Å), 2 Si at 2.42 Å, 2 Ge at 2.45 Å and 6 Fe (1 at 2.77, 4 at 2.81 and 1 at 2.86 Å)", "Fe": "4 V (2 at 2.42 and 2 at 2.45 Å), 2 Si at 2.42 Å, 2 Ge at 2.45 Å and 6 Mn (1 at 2.77, 4 at 2.81 and 1 at 2.86 Å)", "Ge": "4 Mn at 2.45 Å, 4 Fe at 2.45 Å and 6 V (4 at 2.81 and 2 at 2.82 Å)", "Si": "4 Fe at 2.42 Å, 4 Mn at 2.42 Å and 6 V (4 at 2.81 and 2 at 2.82 Å)"}, "shortest_distances_of_other_pairs_Å": {"Fe–Fe": 3.95, "Mn–Mn": 3.95, "V–V": 3.98, "Ge–Ge": 3.98, "Si–Si": 3.98, "Ge–Si": 3.98}, "lowest_mixture_of_other_formulas": [{"formula": "VMnFeSi", "space_group": "F-43m", "share_of_atoms": 0.5, "formation_energy_eV_per_atom": -0.411, "structure_is_from": "OQMD"}, {"formula": "V5Ge3", "space_group": "I4/mcm", "share_of_atoms": 0.171, "formation_energy_eV_per_atom": -0.422, "structure_is_from": "the Materials Project"}, {"formula": "VFe7", "space_group": "I4/mmm", "share_of_atoms": 0.143, "formation_energy_eV_per_atom": -0.08, "structure_is_from": "our own calculations"}, {"formula": "Mn5Ge2", "space_group": "Ibam", "share_of_atoms": 0.1, "formation_energy_eV_per_atom": -0.169, "structure_is_from": "the Materials Project"}, {"formula": "Mn5Ge3", "space_group": "P6_3/mcm", "share_of_atoms": 0.086, "formation_energy_eV_per_atom": -0.193, "structure_is_from": "the Materials Project"}], "energy_above_that_mixture_meV_per_atom": 52}, "notes_on_the_results": {"notes": ["The states at the Fermi level are averaged over about 0.1 eV. Its bands overlap so little that this average may be what gives it most of them, so they and the Sommerfeld coefficient are only rough.", "The formation energy is relative to bcc V, antiferromagnetic δ-Mn (lower in r²SCAN than its usual form), ferromagnetic bcc Fe, diamond Ge and diamond Si.", "No lower state came from starting with parallel or opposed spins.", "It has no gap, as the valence and conduction bands overlap, by at least 0.19 eV.", "Its bands, in r²SCAN, touch or overlap only slightly, and that functional can close a real gap."]}, "run_times": {"relaxation_and_ground_state": ["The learned potential PET-OMat, first guess at the structure, which DFT may not use (8 atoms): 10 s on 4 vCPUs (AMD EPYC).", "r²SCAN single point, 15 runs: from 11 s (8 atoms, 490 k-points, light settings) to 79 s (16 atoms, 256 k-points, spin-polarised, light settings) on 4 vCPUs (AMD EPYC), summing to 9.8 min.", "r²SCAN single point, 2 runs (16 atoms, spin-polarised, light settings): 16 s (256 k-points) and 29 s (245 k-points) on 16 vCPUs (AMD EPYC).", "r²SCAN relaxation (8 atoms, 400 k-points, 6 steps): 24 s on 4 vCPUs (AMD EPYC).", "r²SCAN single point, 2 runs (8 atoms, spin-polarised, light settings): 67 s (490 k-points) and 73 s (512 k-points) on 4 vCPUs (AMD EPYC).", "r²SCAN relaxation, 2 runs (8 atoms, 392 k-points, spin-polarised, 8 steps): 24 to 27 s each on 16 vCPUs (AMD EPYC).", "r²SCAN single point (8 atoms, 490 k-points, spin-polarised, light settings): 20 s on 4 vCPUs (AMD EPYC).", "r²SCAN single point with band energies, 2 runs (8 atoms, 490 k-points): 14 s (bands at 6 k-points) and 25 s (bands at 233 k-points) on 4 vCPUs (AMD EPYC).", "r²SCAN single point with band energies (8 atoms, 490 k-points, bands at 713 k-points): 17 s on 16 vCPUs (AMD EPYC).", "Together these used 85 vCPU-minutes."]}}